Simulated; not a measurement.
{"formula": "In8Bi3", "space_group": "C2/m", "property": "optical response and colour of a metal", "method": {"name": "r²SCAN+rVV10", "program": "dft", "known_error": "In our tests on 21 metals, its reflectance near 633 nm missed the measured one by 4 percentage points in the median, but by 19 to 28 in copper, TiN and AuAl₂, and in an earlier test by 38 in VN."}, "notes": ["The spectrum is that of independent particles, without local fields or spin–orbit coupling. The free electrons' damping isn't calculated, but taken as 0.1 eV. The transitions between bands are smeared by 0.1 eV, and their lifetimes, which would smooth peaks and dips, are left out.", "A reflectance is a flat surface's at normal incidence, and the colour is that of its mirror reflection in daylight. They and ε are means over polarisations. The film is free-standing and has that mean ε, and the sunlight is AM1.5G. The sphere is far smaller than the wavelength, and a value for a range is a mean over photon energy.", "The lowest plasmon is taken as the first energy at which ε₁ rises through zero with an ε₂ under 2, or under 5 if that zero is sharp. The strongest peak of energy loss can lie far higher. Over 8 eV ε₁ often grazes zero, so the plasmon can be many eV wide, and another zero could have counted. Its energy hasn't been tested against measurement."], "structure": {"cell": {"a": 10.118, "b": 5.051, "c": 12.964, "beta": 112.43}, "sites": [["In", "4i", 0.1829, 0, 0.2747], ["In", "4i", 0.2743, 0, 0.9165], ["In", "4i", 0.3613, 0, 0.5448], ["In", "4i", 0.4588, 0, 0.1849], ["Bi", "2a", 0, 0, 0], ["Bi", "4i", 0.0953, 0, 0.6504]], "relaxed_in": "r²SCAN+rVV10", "starting_structure": "a calculated one from the Alexandria database"}, "values": {"unscreened_plasma_energy_of_free_electrons_eV": 6.88, "least_unscreened_plasma_energy_over_polarisations_eV": 6.69, "polarisation_of_plasmon_and_onset": "none, as they are those of the mean ε", "lowest_plasmon_eV": 11.2, "interband_onset_eV": null, "reflectance_percent": {"450 nm": 81, "550 nm": 79, "633 nm": 79, "650 nm": 79}, "permittivity_at_633_nm": {"ε1": -29, "ε2": 30}, "interband_ε2": {"0.5 eV": 159, "0.75 eV": 79, "1 eV": 48, "1.25 eV": 41, "1.5 eV": 39, "2 eV": 28, "3 eV": 11, "5 eV": 1.7}, "plasmonic_quality_−ε1/ε2_at_633_nm": 0.96, "colour_CIELAB": {"L*": 91, "a*": 1, "b*": -1, "C*": 1}, "sunlight_absorbed_by_an_opaque_piece_percent": 18, "daylight_through_a_10_nm_film_percent": 12, "width_of_hyperbolic_range_eV": 0.0, "absorption_of_a_small_sphere_in_water_um2_per_um3": {"400 to 700 nm": 6.5, "700 to 1350 nm": 2.0}, "mean_interband_ε2_from_800_to_2500_nm": 64}, "ground_state": {"method": "r²SCAN+rVV10", "program": "dft", "energy_above_hull_meV_per_atom": 60, "magnetic_order": "none"}, "notes_on_the_results": {"notes": ["The free electrons' plasma energy is 6.88 eV (7.1 at 11° from a, 6.8 along b and 6.7 at 12° from c). With the transitions between bands, the lowest plasmon lies at 11.20 eV, where the mean ε₁ rises through zero and ε₂, with the free electrons' part, is 0.23.", "The mean ε₂ of the transitions between bands is already over 1 at 0.3 eV, the lowest energy that is looked at, so no onset is given. A clear window, in which it stays under 1 just above the plasmon, is looked for only where the plasmon lies under 5 eV.", "At 633 nm, depending on the polarisation, the reflectance runs from 77 to 81%, a contrast of 4 points.", "The absorption of a small sphere of it in water has no strong, clear peak between 0.5 and 5 eV, but rises to 69 μm² per μm³ by 5 eV. The sphere's plasmon needs ε₁ near −3.5 and a small ε₂."]}, "run_times": {"this_property": ["r²SCAN+rVV10 single point with independent-particle optics (11 atoms, 243 k-points, 162 bands, k·p interpolation between the k-points): 94 s on 16 vCPUs (AMD EPYC)."]}}